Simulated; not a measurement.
{"fragment": "Zn(N(CH3)2)(C2H5)", "formula": "ZnC4H11N", "face": "W(110)", "about": "Part of a network of reactions for the thermal atomic layer deposition of W on itself. The slab was cut from the crystal at rev-vdW-DF2's lattice (a = 3.172 Å), and is 6.7 Å thick, with its lowest 50% of atoms held. In rev-vdW-DF2's tests of this slab with Cl, CO and an adatom, a finer k-mesh than the energies' moved an energy of adsorption by up to 0.04 eV (2.1%), a wider cell (where the site was the same) by 0.010 eV (0.5%), and more held layers by 0.02 eV (0.8%), where the percentages are of those energies' mean size.", "method": "Plane-wave PAW DFT. rev-vdW-DF2 made the structures and vibrations, from starts that learned potentials proposed, and r²SCAN+rVV10, optB88-vdW and RPBE are single points on those structures. optB88-vdW is close kin to rev-vdW-DF2, so their agreement shows little, and RPBE has no dispersion, so it binds large fragments too weakly. A star marks what is adsorbed. Each fragment is alone in its cell on a clean face, where a film that grows is crowded and rough. Energies are electronic, with no zero-point energy unless they say so. The slab is W64, with its lowest 32 atoms held, in a cell of 1.14 nm² by 25 Å, with a dipole correction. Its k-mesh is 3×3 for structures and 3×3 for energies, which are extrapolated from a Gaussian smearing of 0.2 eV. Each energy had a search for lower electronic states. rev-vdW-DF2's also tested for a magnet, and the other methods have spin only where it found one. Free molecules and solids were relaxed in rev-vdW-DF2 too, in cells and meshes of their own, and each method has one cutoff for them and the slab. Atoms count as bonded within 1.22 times the sum of their covalent radii plus 0.1 Å, and hollows of different stacking aren't told apart. Wavenumbers are with the slab held still, so by the reduced mass the stretch of a bond to one of its atoms is too low, by up to about half where that atom is much the lighter.", "search": "The learned potential PET-MAD relaxed 112 starts, which were made by docking it at random sites. It then tried 96 changes to the lowest. Another learned potential relaxed 144 more starts. DFT relaxed 5 of the proposed structures.", "known_errors": ["Against 9 binding energies of H, O and small molecules on Ru, Rh and Ir, derived from measurements, the mean absolute error was 0.33 eV (29% of the mean size) in rev-vdW-DF2, 0.49 (43%) in r²SCAN+rVV10, 0.33 (29%) in optB88-vdW and 0.29 (25%) in RPBE. In rev-vdW-DF2, all of them were too strong. RPBE's error is mostly that of NH₃ and two alkanes, which it binds too weakly or not at all. In rev-vdW-DF2, 7 differences between them of over 0.2 eV (0.61 on average) were 25% off, and 100% had the right sign. So rev-vdW-DF2 missed our pass mark (0.2 eV and 25%, with differences under 50% off and 85% right in sign). Trends between faces are barely tested. No measured case had a halogen, a precursor or a large ligand, or was on Mo or a compound.", "In all 26 whole reactions that were checked against tabulated enthalpies (of metal halides, carbonyls and RuO₄), all four methods put the way from the gaseous precursor to the film too far uphill, by a mean 1.6 to 1.9 eV a molecule (47% to 57% of the mean size). Their spread doesn't show this error, and how it's shared among the steps is unknown.", "A random 75 early fragments were searched again, about three times as hard and from another seed. In rev-vdW-DF2 that found a state over 0.1 eV lower (3% of a mean formation energy) in 6 of them, by at most 0.8 eV. The larger ones among them had had about 50 to 65 starts on PET-MAD, where later ones have 112."], "first_starts_that_became_something_else_on_PET-MAD": {"Zn(N(CH3)2)* + C2H5*": 12, "Zn(C2H5)* + N(CH3)2*": 5}, "adsorption_energy_eV": {"reaction": "Zn(N(CH3)2)(C2H5)(g) → Zn(N(CH3)2)(C2H5)*", "rev-vdW-DF2": -2.78, "r²SCAN+rVV10": -3.2, "optB88-vdW": -2.83, "RPBE": -1.41, "range": "1.79 eV, 70% of their mean size (0.42 eV without RPBE)", "signs": "agree"}, "formation_energy_eV": {"reaction": "Zn(solid) + 4 CH4(g) + NH3(g) → Zn(N(CH3)2)(C2H5)* + 4 H2(g)", "rev-vdW-DF2": 1.7, "r²SCAN+rVV10": 1.86, "optB88-vdW": 1.59, "RPBE": 3.36, "range": "1.77 eV, 83% of their mean size (0.27 eV without RPBE)", "signs": "agree"}, "desorption": {"about": "Whole, by detailed balance with an ideal gas, assuming that every collision sticks with no barrier, on 15 sites a nm². It may react sooner. The adsorbate's atoms vibrate harmonically on a rigid slab, with imaginary modes and those under 50 cm⁻¹ raised to that, which understates the entropy of what is loosely bound.", "°C": [200, 300, 400], "rev-vdW-DF2_zero_point_change_on_adsorbing_eV": 0.01, "free_energy_of_adsorption_at_10_Pa_eV": {"rev-vdW-DF2": [-1.38, -1.09, -0.82], "r²SCAN+rVV10": [-1.8, -1.52, -1.24], "optB88-vdW": [-1.42, -1.14, -0.86], "RPBE": [0.0, 0.28, 0.56]}, "log10_rate_constant_per_s": {"rev-vdW-DF2": [-10.8, -5.8, -2.3], "r²SCAN+rVV10": [-15.3, -9.6, -5.5], "optB88-vdW": [-11.3, -6.2, -2.7], "RPBE": [3.8, 6.2, 7.9], "range": [19.1, 15.8, 13.4], "range_without_RPBE": [4.5, 3.8, 3.2]}}, "in_rev-vdW-DF2": {"bonded": "Zn to 3 W; N to 1 W", "bonds_to_the_slab_Å": {"Zn1–W(s)": [2.63, 2.75, 2.99], "N13–W(s)": [2.13]}, "own_bonds_Å": {"Zn1–C2": 1.99, "C2–C5": 1.53, "Zn1–N13": 2.11, "C9–N13": 1.47, "N13–C14": 1.47}, "bader_charge_e": -0.34, "bader_charges_e": {"Zn1": 0.42, "C2": -0.24, "C5": 0.04, "C9": 0.3, "N13": -1.1, "C14": 0.3}, "work_function_eV": {"clean": 5.02, "with_it": 4.47}, "d_band_centre_of_the_bonded_atoms_when_clean_eV": 0.0, "largest_move_of_a_slab_atom_Å": 0.23, "wavenumbers_cm-1": "24 37 52 63 72 98 126 138 171 218 224 230 254 261 289 374 483 499 623 890 903 924 988 1008 1056 1095 1105 1115 1186 1204 1356 1369 1393 1403 1405 1411 1431 1433 1434 1440 2823 2853 2905 2908 2917 2923 2926 2957 2971 2983 2997", "structure_Å": "Zn1 0.00 0.00 2.22; C2 -0.42 -0.92 3.93; H3 -1.50 -1.11 3.94; H4 -0.20 -0.19 4.72; C5 0.37 -2.21 4.14; H6 1.46 -2.05 4.09; H7 0.13 -2.96 3.36; H8 0.15 -2.67 5.12; C9 2.62 0.99 3.07; H10 2.41 0.96 4.16; H11 3.50 1.64 2.91; H12 2.87 -0.02 2.72; N13 1.45 1.52 2.34; C14 1.01 2.75 3.01; H15 1.80 3.53 2.95; H16 0.09 3.14 2.55; H17 0.80 2.56 4.08; W(s) -0.59 -1.26 0.00; W(s) -1.49 1.34 0.00; W(s) 1.29 1.38 0.22"}, "doubts": ["Some of these results are doubtful; see the notes after them."], "notes_on_the_results": {"doubts": ["In DFT 4 of its 5 starts didn't stay whole, and the lowest of those became Zn(C2H5)* + N(CH3)2*, so this minimum may be a high and short-lived one, whose energy is no guide to how strongly the face binds it."]}, "run_times": ["a search for a fragment's poses with the learned potential PET-MAD (81 atoms): 573 s on 16 vCPUs (AMD EPYC).", "relaxations with a learned potential, and not DFT (81 atoms): 33 s on one shared H100.", "rev-vdW-DF2 relaxation of a slab, 6 runs (64 to 81 atoms): 78 to 1,898 s each on 16 vCPUs (AMD EPYC, Intel Xeon).", "rev-vdW-DF2 single point on a slab, with a search for lower electronic states, 3 runs (64 to 81 atoms): 122 to 678 s each on 16 vCPUs (AMD EPYC, Intel Xeon).", "r²SCAN+rVV10 single point on a slab, with a search for lower electronic states, 2 runs (64 to 81 atoms): 151 to 523 s each on 16 vCPUs (AMD EPYC, Intel Xeon).", "optB88-vdW single point on a slab, with a search for lower electronic states, 2 runs (64 to 81 atoms): 45 to 234 s each on 16 vCPUs (AMD EPYC, Intel Xeon).", "RPBE single point on a slab, with a search for lower electronic states, 2 runs (64 to 81 atoms): 29 to 115 s each on 16 vCPUs (AMD EPYC, Intel Xeon).", "rev-vdW-DF2 force constants of an adsorbate by finite differences in the DFT code, 3 runs (81 atoms): 821 to 5,980 s each on 16 vCPUs (AMD EPYC, Intel Xeon)."]}